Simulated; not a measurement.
{"formula": "Cs2LiMnCl6", "space_group": "C2/m", "property": "magnetic ordering temperature, exchange couplings and magnons", "method": {"name": "r²SCAN+U+rVV10 (U = 1.7 eV on Mn) fit to collinear orders' energies, with a classical Monte Carlo", "program": "The DFT code and UppASD 6.0.2", "known_error": "On oxides and fluorides with a U it was mostly too low, and came within a quarter of the measured ordering temperature for 7 of 9 in our first test but only 1 of 11 in a second, where it gave 0.1 to 2 times the measured one, and it was far too high for a ferromagnetic iodide."}, "notes": ["These values belong to the calculated collinear order, which may well not be the real one, and another order would have others.", "The couplings are from the energies of collinear orders, with the relaxed crystal held. 16 runs were made, in cells of up to 40 atoms. The k-meshes have 20 to 48 points.", "The model leaves out anisotropy, which can hold a collinear order against a small gain.", "The Curie–Weiss temperature is much rougher than an ordering temperature, and can have the wrong sign where couplings compete.", "A coupling's neighbours are the number of such pairs that an atom of its first site has, on average.", "With the same couplings, quantum spins S would have mean-field and Curie–Weiss temperatures (S + 1)/S times as large as these classical ones.", "With a U the couplings and magnons may still be too strong. Classical spins order too low, which can hide that in the temperature.", "The remaining notes are on the crystal's structure and ground state.", "In our tests on five chlorides and bromides, the gap in r²SCAN with a U was up to 1.5 eV too narrow.", "r²SCAN+U+rVV10 can choose the wrong magnetic order, or give one to a crystal that really has none."], "caution": "Some of these results are doubtful; see the notes after them.", "structure": {"cell": {"a": 12.533, "b": 7.021, "c": 6.028, "beta": 90.7}, "sites": [["Cs", "4i", 0.3278, 0, 0.753], ["Li", "2a", 0, 0, 0], ["Mn", "2c", 0, 0, 0.5], ["Cl", "4i", 0.1634, 0, 0.2458], ["Cl", "8j", 0.0749, 0.2341, 0.7261]], "relaxed_in": "r²SCAN+U+rVV10 (U = 1.7 eV on Mn)", "starting_structure": "a calculated one, made by putting other elements into a structure from the Materials Project or the Crystallography Open Database and relaxing it with the learned potential PET-OMat"}, "values": {"curie_temperature_K": null, "mean_field_temperature_K": null, "curie_weiss_temperature_K": 17, "model_keeps_the_order": false, "magnon_bandwidth_meV": null, "mean_spins_with_what_they_induce_μB": {"Mn": 4.0}, "chief_couplings": [{"pair": "Mn–Mn", "distance_Å": 6.03, "neighbours": 2, "J_meV": -0.13}, {"pair": "Mn–Mn", "distance_Å": 7.02, "neighbours": 2, "J_meV": -0.29}, {"pair": "Mn–Mn", "distance_Å": 7.18, "neighbours": 4, "J_meV": 1.31}, {"pair": "Mn–Mn", "distance_Å": 9.33, "neighbours": 4, "J_meV": -0.01}]}, "ground_state": {"method": "r²SCAN+U+rVV10", "program": "dft", "energy_above_hull_meV_per_atom": 0, "magnetic_order": "ferromagnetic", "kind_of_order_is_decided_in_this_method": false}, "notes_on_the_results": {"notes": ["They are fitted to E = −Σ J e·e over pairs of unit vectors, so a positive J favours parallel spins. There are 5 couplings, out to 9.3 Å, which take in those of longer bonds. Of the couplings, 1 is too small to tell from none, and taken as none. The fit misses the energies by 0.01 meV per spin, where those energies span 5.5 meV per spin. One of the orders lies 0.30 meV per spin below the calculated order.", "All of one atom's couplings add up to: Mn +4.35 meV.", "Cooled in UppASD, the model ends in another collinear order, 0.31 meV per spin below this order. That gain is 12.5% of the cooled state's energy. In that state the Mn–Mn pairs at 6.03 Å that are parallel in this order have a mean cosine of −1.00, and the Mn–Mn pairs at 9.33 Å that are parallel in this order have a mean cosine of −1.00.", "In a classical Monte Carlo (UppASD) the cooled state orders at 11 K, against 19 K in mean field. Since that state isn't the collinear order that was calculated, neither of its temperatures is given as a value.", "The remaining notes are on the crystal's structure and ground state.", "The crystal's relaxation began in space group P-3m1 with 10 atoms in the primitive cell, and didn't keep that symmetry.", "The magnetic order is undecided, since the lowest states are too close to rank with confidence."]}, "run_times": {"this_property": ["r²SCAN+U+rVV10 single point, 16 runs (spin-polarised): from 9 s (20 atoms, 40 k-points) to 30 s (40 atoms, 24 k-points) on 16 vCPUs (Intel Xeon), summing to 5.4 min.", "UppASD, classical Heisenberg Monte Carlo temperature scan with the model's ground state (1 spin and 6 couplings per cell, supercells of some thousands of spins): 24 s on 16 vCPUs (Intel Xeon).", "Together these used 93 vCPU-minutes."]}}